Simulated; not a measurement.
{"material": "amorphous Hf₀.₈Ga₀.₂O₁.₉ on InAlAs₂", "family": "amorphous insulators on silicon, germanium and other cubic channels", "design": {"channel": "InAlAs2", "host": "Hf", "guest": "Ga", "share": 0.2, "nitrogen": 0}, "what": "one cell of amorphous Hf₀.₈Ga₀.₂O₁.₉", "formula": "Ga8Hf32O76", "method": "Quenched from the melt with the learned potential PET-MAD, which also gave the vibrations, and relaxed with its cell in r²SCAN (our DFT code). The gap with vibrations is from one snapshot, so its difference from the gap at rest is noisy. A gap is at Γ. It passes over one filled level for every 20 anions, and up to as many empty ones that are spread over fewer than ten atoms. The optical permittivity is from r²SCAN in VASP.", "check_against_measurements": {"summary": "This method failed its check, against internal photoemission from one group on 12 channels and photoemission from seven groups on silicon. Between channels, a change in the insulator's conduction edge over the channel's valence edge was 0.68 eV off (root mean square), where 0.5 was allowed and predicting no change gives 0.70. A change of insulator was 0.69 eV off for electrons, against 0.64, and 0.87 for holes, against 0.92. Without silica, both were about twice as far off as predicting no change. Against internal photoemission, the conduction edges of insulators other than silica lay 0.5 eV too low on silicon, on average, and 0.5 eV too high on germanium. Barriers for holes were 0.7 eV too high on average, and Al₂O₃'s and HfO₂'s on silicon 0.9 to 2.3 eV too high. Nine of the alloy channels weren't compared, SiGe among them. The channel's gap, which the barrier for electrons subtracts, is unchecked, as are the density, the permittivity and the bonds.", "properties": {}}, "caveats": ["By our own rule, a cell is partly crystallised if its cations' strongest Bragg peak is over half a perfect crystal's. Glassy ones have 0.15 to 0.4 of it, and some lie between.", "The hybrid's gaps of these glasses can miss those of real films by about 2 eV either way. Silica's is 9.9 eV against a measured 8.9 (Afanas'ev and Stesmans, 2000)."], "quench_ps": 13.8, "partly_crystallised": false, "density_g_cm3": 8.129, "optical_permittivity_zz": 3.912, "gap_ev": {"r2scan": 4.156, "hse06": 5.244, "dielectric_dependent_pbe0": 6.048, "dielectric_dependent_pbe0_with_vibrations": 5.769}, "cations": {"Ga": {"anions_around": 4.75, "median_bond_angstrom": 1.924}, "Hf": {"anions_around": 6.25, "median_bond_angstrom": 2.094}}, "largest_force_left_ev_angstrom": 0.046, "structure_from_learned_potential": {"lattice_angstrom": [[11.534, 0.0, 0.0], [0.0, 11.534, 0.0], [0.0, 0.0, 11.534]], "sites_fractional": [["O", 0.3744, 0.9002, 0.2385], ["O", 0.0604, 0.1694, 0.655], ["O", 0.9828, 0.4403, 0.5311], ["O", 0.228, 0.1746, 0.3095], ["Hf", 0.4245, 0.6974, 0.1039], ["Hf", 0.9003, 0.1832, 0.5849], ["Ga", 0.9629, 0.0413, 0.3802], ["Hf", 0.9961, 0.4805, 0.1761], ["O", 0.2629, 0.6361, 0.1352], ["O", 0.5597, 0.1854, 0.4117], ["O", 0.6259, 0.4559, 0.0464], ["Hf", 0.4764, 0.0835, 0.5614], ["O", 0.4483, 0.9001, 0.5749], ["O", 0.4489, 0.2563, 0.5875], ["Ga", 0.1494, 0.1898, 0.4524], ["Hf", 0.4782, 0.97, 0.1108], ["Ga", 0.1727, 0.6649, 0.7176], ["O", 0.5969, 0.4234, 0.3445], ["O", 0.1275, 0.0156, 0.4453], ["Hf", 0.2829, 0.4612, 0.1904], ["O", 0.5014, 0.7093, 0.3563], ["Hf", 0.5985, 0.3373, 0.5031], ["O", 0.6763, 0.075, 0.8953], ["Hf", 0.4868, 0.4375, 0.9338], ["O", 0.717, 0.4945, 0.5182], ["O", 0.3264, 0.7424, 0.7266], ["Hf", 0.1864, 0.1332, 0.7571], ["O", 0.5708, 0.8432, 0.8093], ["O", 0.9918, 0.2026, 0.4268], ["O", 0.8607, 0.3227, 0.6975], ["O", 0.2154, 0.9525, 0.7939], ["O", 0.2013, 0.5264, 0.6288], ["O", 0.8201, 0.8493, 0.1454], ["Hf", 0.2328, 0.9394, 0.9676], ["O", 0.1312, 0.4723, 0.056], ["O", 0.7867, 0.3493, 0.903], ["O", 0.0666, 0.6416, 0.4305], ["O", 0.7184, 0.2628, 0.1891], ["O", 0.78, 0.8281, 0.6471], ["Hf", 0.6795, 0.9623, 0.7393], ["Hf", 0.7707, 0.9119, 0.4794], ["Hf", 0.4863, 0.6982, 0.7884], ["O", 0.1228, 0.4341, 0.2857], ["Hf", 0.798, 0.975, 0.0075], ["O", 0.3749, 0.4704, 0.7942], ["O", 0.7405, 0.7653, 0.4032], ["O", 0.0331, 0.0336, 0.2345], ["O", 0.2742, 0.8425, 0.4515], ["Hf", 0.7507, 0.5264, 0.9333], ["O", 0.8144, 0.682, 0.9322], ["Hf", 0.8589, 0.7382, 0.7759], ["Hf", 0.7112, 0.2501, 0.7816], ["Hf", 0.4457, 0.8656, 0.3998], ["O", 0.5497, 0.2788, 0.888], ["O", 0.8776, 0.1335, 0.0005], ["O", 0.6934, 0.6267, 0.2023], ["O", 0.8157, 0.8978, 0.8532], ["O", 0.7966, 0.0438, 0.3421], ["Hf", 0.2265, 0.9929, 0.2936], ["Ga", 0.8423, 0.4191, 0.4536], ["O", 0.6304, 0.3615, 0.6781], ["Hf", 0.9598, 0.4666, 0.7046], ["O", 0.8061, 0.5563, 0.7477], ["Hf", 0.2123, 0.4345, 0.8902], ["O", 0.4533, 0.6248, 0.9553], ["O", 0.9908, 0.2861, 0.1228], ["O", 0.2914, 0.5496, 0.3699], ["O", 0.9749, 0.9587, 0.039], ["Hf", 0.4623, 0.5429, 0.3713], ["O", 0.6057, 0.5361, 0.8357], ["O", 0.6436, 0.9989, 0.5613], ["O", 0.2125, 0.0312, 0.1161], ["Hf", 0.8296, 0.2839, 0.0604], ["Hf", 0.3378, 0.3838, 0.636], ["O", 0.9464, 0.8658, 0.3671], ["O", 0.3376, 0.4008, 0.0217], ["Ga", 0.6618, 0.5281, 0.6652], ["O", 0.4499, 0.5433, 0.1922], ["O", 0.4807, 0.1226, 0.2016], ["O", 0.0041, 0.6483, 0.7359], ["O", 0.4087, 0.051, 0.9679], ["Hf", 0.1462, 0.4944, 0.4546], ["Ga", 0.393, 0.1974, 0.3141], ["Hf", 0.697, 0.4628, 0.2112], ["Ga", 0.1421, 0.6528, 0.0317], ["Hf", 0.0492, 0.1168, 0.0791], ["Hf", 0.6544, 0.1115, 0.2733], ["O", 0.8442, 0.4654, 0.0804], ["O", 0.597, 0.9369, 0.3298], ["O", 0.7721, 0.2744, 0.483], ["O", 0.0547, 0.4063, 0.8278], ["Hf", 0.2823, 0.8908, 0.634], ["O", 0.9038, 0.0139, 0.5371], ["O", 0.6576, 0.0193, 0.1161], ["Hf", 0.0944, 0.8058, 0.4417], ["O", 0.8593, 0.454, 0.2989], ["O", 0.784, 0.1151, 0.7032], ["O", 0.1312, 0.7967, 0.6191], ["O", 0.461, 0.464, 0.5299], ["O", 0.5392, 0.0896, 0.7301], ["Ga", 0.5172, 0.1222, 0.885], ["O", 0.5588, 0.8097, 0.1229], ["O", 0.2592, 0.2905, 0.7751], ["O", 0.3048, 0.0718, 0.6352], ["O", 0.3814, 0.0499, 0.4078], ["Hf", 0.6891, 0.7904, 0.2448], ["O", 0.1435, 0.835, 0.2702], ["O", 0.3652, 0.8428, 0.0161], ["Hf", 0.0006, 0.8399, 0.1687], ["O", 0.1377, 0.1176, 0.9268], ["O", 0.2154, 0.3257, 0.516], ["O", 0.5647, 0.6496, 0.6492], ["O", 0.1237, 0.8113, 0.0185], ["O", 0.0098, 0.6542, 0.1423], ["O", 0.188, 0.6088, 0.8776], ["O", 0.3791, 0.3527, 0.2871]]}, "structure_after_r2scan": {"lattice_angstrom": [[11.785, 0.107, 0.117], [0.107, 11.266, 0.167], [0.117, 0.167, 11.521]], "sites_fractional": [["O", 0.3617, 0.9165, 0.2338], ["O", 0.0664, 0.1657, 0.6366], ["O", 0.9874, 0.4305, 0.542], ["O", 0.2214, 0.1687, 0.3128], ["Hf", 0.4234, 0.701, 0.1208], ["Hf", 0.897, 0.1887, 0.5843], ["Ga", 0.9504, 0.0406, 0.3792], ["Hf", 0.0003, 0.4717, 0.1737], ["O", 0.2618, 0.6334, 0.1353], ["O", 0.5818, 0.1832, 0.4267], ["O", 0.6346, 0.4528, 0.0598], ["Hf", 0.4845, 0.0813, 0.5614], ["O", 0.4448, 0.8919, 0.5653], ["O", 0.4643, 0.2573, 0.5981], ["Ga", 0.1403, 0.183, 0.4637], ["Hf", 0.4818, 0.9784, 0.1171], ["Ga", 0.1799, 0.6598, 0.718], ["O", 0.6018, 0.4299, 0.3469], ["O", 0.1098, 0.008, 0.4394], ["Hf", 0.2768, 0.4555, 0.1868], ["O", 0.4633, 0.7051, 0.3189], ["Hf", 0.6071, 0.3422, 0.5079], ["O", 0.671, 0.0767, 0.8931], ["Hf", 0.4906, 0.4443, 0.9593], ["O", 0.7262, 0.5088, 0.518], ["O", 0.3286, 0.7402, 0.727], ["Hf", 0.1875, 0.1349, 0.7467], ["O", 0.5743, 0.8336, 0.8145], ["O", 0.988, 0.2045, 0.4211], ["O", 0.8685, 0.3166, 0.7124], ["O", 0.2233, 0.9554, 0.7918], ["O", 0.2132, 0.5236, 0.6268], ["O", 0.8342, 0.8502, 0.1358], ["Hf", 0.2436, 0.9473, 0.9649], ["O", 0.1388, 0.462, 0.0573], ["O", 0.7886, 0.3609, 0.9084], ["O", 0.0635, 0.6325, 0.4433], ["O", 0.7245, 0.2648, 0.2024], ["O", 0.7811, 0.8114, 0.6515], ["Hf", 0.6745, 0.959, 0.7407], ["Hf", 0.7765, 0.8914, 0.49], ["Hf", 0.4847, 0.6926, 0.7937], ["O", 0.1213, 0.4294, 0.2878], ["Hf", 0.8001, 0.9796, 0.9992], ["O", 0.3818, 0.4663, 0.8016], ["O", 0.7013, 0.7786, 0.3941], ["O", 0.0121, 0.0273, 0.226], ["O", 0.268, 0.8525, 0.4419], ["Hf", 0.7481, 0.5353, 0.9392], ["O", 0.8269, 0.6859, 0.9374], ["Hf", 0.8719, 0.7383, 0.7805], ["Hf", 0.7157, 0.2565, 0.7912], ["Hf", 0.4377, 0.8662, 0.3913], ["O", 0.5552, 0.2848, 0.8924], ["O", 0.8697, 0.1424, 0.9953], ["O", 0.6919, 0.6442, 0.1981], ["O", 0.8172, 0.9038, 0.8452], ["O", 0.784, 0.023, 0.3385], ["Hf", 0.2078, 0.988, 0.288], ["Ga", 0.8518, 0.4322, 0.4593], ["O", 0.6416, 0.3702, 0.6809], ["Hf", 0.9654, 0.4608, 0.7142], ["O", 0.8106, 0.5605, 0.7535], ["Hf", 0.2244, 0.4215, 0.8912], ["O", 0.45, 0.6263, 0.9664], ["O", 0.9856, 0.2875, 0.1201], ["O", 0.2839, 0.547, 0.365], ["O", 0.9775, 0.962, 0.0152], ["Hf", 0.4505, 0.5286, 0.3593], ["O", 0.6057, 0.5425, 0.8481], ["O", 0.6423, 0.9843, 0.5646], ["O", 0.1938, 0.03, 0.1121], ["Hf", 0.8245, 0.2912, 0.067], ["Hf", 0.3475, 0.3856, 0.6389], ["O", 0.9342, 0.853, 0.4056], ["O", 0.3384, 0.3845, 0.0261], ["Ga", 0.6729, 0.5383, 0.6661], ["O", 0.4456, 0.5253, 0.1771], ["O", 0.4862, 0.1406, 0.1986], ["O", 0.0129, 0.6414, 0.7401], ["O", 0.4065, 0.0611, 0.9745], ["Hf", 0.1504, 0.484, 0.457], ["Ga", 0.3814, 0.1929, 0.3113], ["Hf", 0.7088, 0.4788, 0.2207], ["Ga", 0.1507, 0.6485, 0.0252], ["Hf", 0.0415, 0.1177, 0.0665], ["Hf", 0.6516, 0.116, 0.2776], ["O", 0.8463, 0.4728, 0.0857], ["O", 0.5691, 0.9446, 0.3005], ["O", 0.78, 0.2859, 0.4866], ["O", 0.0691, 0.3963, 0.8267], ["Hf", 0.2839, 0.89, 0.6283], ["O", 0.8884, 0.023, 0.537], ["O", 0.6665, 0.0142, 0.1175], ["Hf", 0.0897, 0.8001, 0.4467], ["O", 0.8678, 0.4659, 0.3031], ["O", 0.7673, 0.1228, 0.6959], ["O", 0.1361, 0.7951, 0.6205], ["O", 0.4632, 0.4676, 0.5255], ["O", 0.5237, 0.0689, 0.7362], ["Ga", 0.5131, 0.1287, 0.882], ["O", 0.5584, 0.8138, 0.1143], ["O", 0.2706, 0.2834, 0.7732], ["O", 0.3022, 0.0735, 0.6235], ["O", 0.3946, 0.0584, 0.4109], ["Hf", 0.69, 0.8182, 0.2291], ["O", 0.1251, 0.8296, 0.2697], ["O", 0.366, 0.8451, 0.0224], ["Hf", 0.0079, 0.8365, 0.1436], ["O", 0.1387, 0.1266, 0.9192], ["O", 0.2227, 0.3176, 0.5207], ["O", 0.5615, 0.6471, 0.6521], ["O", 0.1331, 0.8126, 0.0092], ["O", 0.0165, 0.6495, 0.128], ["O", 0.195, 0.6007, 0.8762], ["O", 0.3762, 0.3532, 0.2999]]}, "run_times": ["r²SCAN and HSE06 on the channel's crystal in our DFT code (8 atoms): 322 s on 16 vCPUs (Intel Xeon).", "melt, quench and vibrations of the glass with PET-MAD, 6 runs (116 atoms): 2,748 to 3,529 s each on 4 vCPUs (AMD EPYC).", "r²SCAN relaxation of the glass in our DFT code, 6 runs (116 atoms): 183 to 1,103 s each on 16 vCPUs (AMD EPYC).", "levels of the glass in our DFT code, once with HSE06 and twice with dielectric-dependent PBE0, 6 runs (116 atoms): 951 to 1,694 s each on 16 vCPUs (AMD EPYC).", "melt and quench of the insulator on the channel with PET-MAD, 10 runs (245 atoms): 1,240 to 1,692 s each on 16 vCPUs (AMD EPYC).", "r²SCAN relaxation of the stack in our DFT code, 10 runs (245 atoms): 242 to 1,433 s each on 16 vCPUs (AMD EPYC, Intel Xeon)."]}